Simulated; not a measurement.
{"fragment": "SiH3N(CH3)2", "formula": "SiC2H9N", "covered_by": "(EtCp)*, 3 in the cell, or 1.9 a nm²", "abbreviations": {"EtCp": "ethylcyclopentadienyl, C7H9"}, "face": "CoSi(100)", "about": "Part of a network of reactions for the thermal atomic layer deposition of CoSi on itself. The slab was cut from the crystal at rev-vdW-DF2's lattice (a = 4.419 Å), and is 7.5 Å thick, with its lowest 50% of atoms held and Co and Si outermost. In rev-vdW-DF2 it had the lowest surface energy, by only 1 to 3%, of 29 endings of 6 low-index faces that aren't polar, each in its smallest cell, at chemical potentials midway between those of the film's equilibria with its two neighbouring solids. In rev-vdW-DF2's tests of this slab with Cl, CO and an adatom, a finer k-mesh than the energies' moved an energy of adsorption by up to 0.008 eV (0.5%), a wider cell (where the site was the same) by 0.005 eV (0.3%), and more held layers by 0.01 eV (0.7%), where the percentages are of those energies' mean size. The clean slab has no moment in rev-vdW-DF2, but r²SCAN+rVV10 has a magnetic state that is 20 meV an atom lower, which isn't used.", "method": "Plane-wave PAW DFT in our DFT code. rev-vdW-DF2 made the structures and vibrations, from starts that learned potentials proposed, and r²SCAN+rVV10, optB88-vdW and RPBE are single points on those structures. optB88-vdW is close kin to rev-vdW-DF2, so their agreement shows little. RPBE has no dispersion, so it binds large fragments too weakly, to the slab and to each other. A star marks what is adsorbed. Energies are electronic, with no zero-point energy unless they say so. PET-MAD ran with D3 dispersion. The slab is Co64Si64, with its lowest 64 atoms held, in a cell of 1.56 nm² by 27.5 Å, with a dipole correction. Its k-mesh is 2×2 shifted for structures and 2×2 shifted for energies, which are extrapolated from a Gaussian smearing of 0.2 eV. Each energy had a search for lower electronic states. rev-vdW-DF2's also tested for a magnet, and the other methods have spin only where it found one. In a bond or a structure the slab's atoms are marked (s) and the layer's (l), and z is from the slab's highest atom under the layer alone. Atoms count as bonded within 1.22 times the sum of their covalent radii plus 0.1 Å, and hollows of different stacking aren't told apart. Wavenumbers are with the slab held still, so by the reduced mass the stretch of a bond to one of its atoms is too low, by up to about half where that atom is much the lighter. The layer is held still too, so the stretch of a heavy atom's bond to one of its light atoms can be several times too low. The layer's copies are spectators, and whatever the equation names is added to them. Every structure has that same count, which stay whole on the slab but are arranged anew, and its energy is taken against the layer alone, as its own search arranged it, which needn't be the lowest way. What is added can squeeze the spectators into the rest of a small cell, which can cost more than on a wide face at this coverage. Only a metal atom that is added, bare or in a complex, may bond to spectators, and not if one of its ligands is their like. Any other bond to one counts as another species, and so as another step. Whether such a layer would form, or last at a process's temperature, isn't tested here.", "the_layer_alone_in_rev-vdW-DF2": {"copies_by_their_bonds": {"C to 1 Co (×2); C to 1 Si": 3}}, "known_errors": ["Against 9 binding energies of H, O and small molecules on Ru, Rh and Ir, derived from measurements, the mean absolute error was 0.33 eV (29% of the mean size) in rev-vdW-DF2, 0.49 (43%) in r²SCAN+rVV10, 0.33 (29%) in optB88-vdW and 0.29 (25%) in RPBE. In rev-vdW-DF2, all of them were too strong. RPBE's error is mostly that of NH₃ and two alkanes, which it binds too weakly or not at all. In rev-vdW-DF2, 7 differences between them of over 0.2 eV (0.61 on average) were 25% off, and 100% had the right sign. So rev-vdW-DF2 missed our pass mark (0.2 eV and 25%, with differences under 50% off and 85% right in sign). Trends between faces are barely tested. No measured case had a halogen, a precursor or a large ligand, or was on Mo or a compound.", "That check is of clean faces. Among spectators only two values were checked, water's binding among O on Ru and CO's barrier to burning among O on Rh (with 0.44 of a layer, against the measured 0.5), and the mean absolute error was 0.18 eV (20% of the mean size) in rev-vdW-DF2, 0.33 (37%) in r²SCAN+rVV10, 0.18 (21%) in optB88-vdW and 0.27 (30%) in RPBE. These are too few for a pass.", "A lower arrangement may exist. A fragment that is no step's reactant has seldom had such a start.", "Of 161 random states and tops on covered faces, a search twice as long from another seed found one lower by over 0.1 eV for 29 (18%), by 1.12 eV at most, and only a higher one for 25. It found one for 1 of the 2 that had none.", "In 14 random cases with no spin in the narrower cells, VASP's r²SCAN+rVV10 gave the saddles' heights over their two ends within 0.008 eV of this program's on average (1.0% of their mean size), and 0.04 eV at worst."], "search": "The learned potential PET-MAD relaxed 56 starts, and then 32 changes to the lowest. The starts brought the free molecule down onto the layer or into a hole in it, or took its poses from the clean face, so a lower form may lie behind a barrier. Some were set aside, as it broke up (7 starts). Another learned potential relaxed the lowest again. DFT relaxed 6 of the proposed structures.", "reaction": "SiH3N(CH3)2(g) → SiH3N(CH3)2*", "its_energy_eV": {"covered": {"rev-vdW-DF2": -1.42, "r²SCAN+rVV10": -1.68, "optB88-vdW": -1.41, "RPBE": -0.04, "range": "1.64 eV, 144% of their mean size (0.27 eV without RPBE)", "signs": "agree"}, "clean": {"rev-vdW-DF2": -2.05, "r²SCAN+rVV10": -2.34, "optB88-vdW": -1.97, "RPBE": -0.81}}, "rise_from_the_clean_face_eV": {"rev-vdW-DF2": 0.63, "r²SCAN+rVV10": 0.66, "optB88-vdW": 0.56, "RPBE": 0.77, "range": "0.21 eV, 32% of their mean size (0.10 eV without RPBE)", "signs": "agree"}, "entrance": "PET-MAD pressed the molecule through the layer onto the slab and lifted it off in several ways, and DFT relaxed only the highest point of the lowest one or two, with the height of its centre held and springs that keep its bonds from stretching far, which can raise it. A point whose layer then moved by over 0.8 Å is passed over, so the easiest way in may be lower. It lay 4.7 Å from the slab, and at -0.26 eV against the free molecule in rev-vdW-DF2. So no clear barrier over the gas was seen, but the potential may hide one further in. The layer moved by up to 0.3 Å in that relaxation, so a point further in may lie higher.", "in_rev-vdW-DF2": {"bonded": "N to 1 Si; Si to 1 Co and 1 Si; H to 1 Co", "bonded_on_the_clean_face": "N to 1 Si; Si to 1 Co and 1 Si; H to 1 Co", "bonds_to_the_slab_Å": {"N5–Si(s)": [1.99], "Si10–Co(s)": [2.23], "Si10–Si(s)": [2.74], "H13–Co(s)": [1.51]}, "own_bonds_Å": {"C1–N5": 1.48, "N5–C6": 1.47, "N5–Si10": 1.87, "Si10–H11": 1.49, "Si10–H12": 1.5, "Si10–H13": 1.82}, "bader_charge_e": -0.22, "bader_charges_e": {"C1": 0.27, "N5": -1.5, "C6": 0.3, "Si10": 2.19}, "work_function_eV": {"the_layer_alone": 4.06, "with_it": 3.86}, "wavenumbers_cm-1": "103 112 145 215 223 267 294 305 338 376 393 443 509 578 714 802 866 913 942 1027 1060 1119 1143 1211 1365 1388 1402 1423 1439 1442 1853 2083 2158 2680 2920 2931 3010 3043 3053", "to_the_nearest_spectators_Å": ["H9–H(l) 1.79", "H7–H(l) 2.02", "H13–H(l) 3.02"], "structure_Å": "C1 0.00 0.00 2.31; H2 0.47 0.93 1.98; H3 0.10 -0.10 3.40; H4 0.53 -0.87 1.84; N5 -1.43 -0.03 1.93; C6 -2.05 -1.23 2.51; H7 -1.41 -2.09 2.27; H8 -2.14 -1.13 3.60; H9 -3.02 -1.41 2.05; Si10 -2.26 1.63 2.09; H11 -3.41 1.33 2.99; H12 -1.27 2.32 2.99; H13 -2.64 3.19 1.22; Si(s) -1.55 0.10 -0.06; Co(s) -2.57 2.31 -0.01; H(l) -4.61 -0.67 2.46; H(l) -1.27 -3.58 3.62; H(l) -4.39 5.42 2.26"}, "notes": ["Some of the clean face's values are from a cell of another width."], "doubts": ["Some of these results are doubtful; see the notes after them."], "notes_on_the_results": {"doubts": ["In rev-vdW-DF2 1 of 6 starts of SiH3N(CH3)2* didn't stay as they were. The lowest of those became SiH2N(CH3)2* + H*, 0.08 eV below the given state, which may be short-lived.", "On PET-MAD 7 of 56 starts of SiH3N(CH3)2* broke up, so it may split where it reaches the slab, as most of those starts put it in a ready hole in the layer. Its state is only the lowest that stayed whole.", "In rev-vdW-DF2 2 of 5 starts of SiH3N(CH3)2* on the clean face didn't stay as they were. The lowest of those became SiH2N(CH3)2* + H*, 0.10 eV below the given state, which may be short-lived.", "On PET-MAD 37 of 112 starts of SiH3N(CH3)2* on the clean face broke up, so it may split as it lands. Its state is only the lowest that stayed whole."]}, "run_times": ["a search for a fragment's layers with the learned potential PET-MAD (288 atoms): 15,707 s on 16 vCPUs (AMD EPYC).", "anneals by molecular dynamics, and relaxations with a learned potential, and not DFT (176 atoms): 137 s on one shared H100.", "relaxations with a learned potential, and not DFT, 2 runs (176 to 189 atoms): 2 to 4 s each on one shared H100.", "rev-vdW-DF2 relaxation of a slab in our DFT code, 10 runs (176 to 189 atoms): 99 to 1,273 s each on 16 vCPUs (AMD EPYC, Intel Xeon).", "rev-vdW-DF2 single point on a slab in our DFT code, with a search for lower electronic states, 6 runs (176 to 189 atoms): 63 to 3,667 s each on 16 vCPUs (AMD EPYC, Intel Xeon).", "a search for a fragment's poses with the learned potential PET-MAD (141 atoms): 1,476 s on 16 vCPUs (AMD EPYC).", "a search for a fragment's poses among spectators with the learned potential PET-MAD (189 atoms): 1,727 s on 16 vCPUs (AMD EPYC).", "r²SCAN+rVV10 single point on a slab in our DFT code, with a search for lower electronic states, 4 runs (176 to 189 atoms): 279 to 449 s each on 16 vCPUs (AMD EPYC, Intel Xeon).", "optB88-vdW single point on a slab in our DFT code, with a search for lower electronic states, 4 runs (176 to 189 atoms): 109 to 174 s each on 16 vCPUs (AMD EPYC, Intel Xeon).", "RPBE single point on a slab in our DFT code, with a search for lower electronic states, 4 runs (176 to 189 atoms): 55 to 154 s each on 16 vCPUs (AMD EPYC, Intel Xeon).", "rev-vdW-DF2 force constants of an adsorbate by finite differences in our DFT code, 3 runs (189 atoms): 1,035 to 1,768 s each on 16 vCPUs (AMD EPYC, Intel Xeon).", "rev-vdW-DF2 relaxation with a molecule's height held in our DFT code, with the learned potential PET-MAD choosing the steps, 2 runs (189 atoms): 159 to 871 s each on 16 vCPUs (AMD EPYC, Intel Xeon)."]}